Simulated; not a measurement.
{"formula": "Ca6Au5P", "space_group": "Immm", "property": "optical response and colour of a metal", "method": {"name": "r²SCAN", "program": "dft", "known_error": "In our tests on 21 metals, its reflectance near 633 nm missed the measured one by 4 percentage points in the median, but by 19 to 28 in copper, TiN and AuAl₂, and in an earlier test by 38 in VN."}, "notes": ["The spectrum is that of independent particles, without local fields or spin–orbit coupling. The free electrons' damping isn't calculated, but taken as 0.1 eV. The transitions between bands are smeared by 0.1 eV, and their lifetimes, which would smooth peaks and dips, are left out.", "A reflectance is a flat surface's at normal incidence, and the colour is that of its mirror reflection in daylight. They and ε are means over polarisations. The film is free-standing and has that mean ε, and the sunlight is AM1.5G. The sphere is far smaller than the wavelength, and a value for a range is a mean over photon energy. The dip is the lowest clear local minimum from 390 to 750 nm, and its place is only rough.", "r²SCAN puts the filled d bands of Au too high, so any transitions from them begin too low, in a true metal by some tenths of an eV.", "The lowest plasmon is taken as the first energy at which ε₁ rises through zero with an ε₂ under 2, or under 5 if that zero is sharp. The strongest peak of energy loss can lie far higher. Over 8 eV ε₁ often grazes zero, so the plasmon can be many eV wide, and another zero could have counted. Its energy hasn't been tested against measurement."], "values": {"unscreened_plasma_energy_of_free_electrons_eV": 3.77, "least_unscreened_plasma_energy_over_polarisations_eV": 2.87, "polarisation_of_plasmon_and_onset": "along b", "lowest_plasmon_eV": 10.82, "interband_onset_eV": null, "reflectance_percent": {"450 nm": 44, "550 nm": 52, "633 nm": 55, "650 nm": 56}, "permittivity_at_633_nm": {"ε1": -4.6, "ε2": 11}, "dip_in_reflectance": {"wavelength_nm": 450, "reflectance_percent": 44}, "interband_ε2": {"0.5 eV": 62, "0.75 eV": 32, "1 eV": 19, "1.25 eV": 17, "1.5 eV": 15, "2 eV": 10, "3 eV": 8.1, "5 eV": 5.6}, "plasmonic_quality_−ε1/ε2_at_633_nm": 0.42, "colour_CIELAB": {"L*": 77, "a*": -2, "b*": 7, "C*": 7}, "sunlight_absorbed_by_an_opaque_piece_percent": 41, "daylight_through_a_10_nm_film_percent": 39, "width_of_hyperbolic_range_eV": 0.0, "absorption_of_a_small_sphere_in_water_um2_per_um3": {"400 to 700 nm": 28, "700 to 1350 nm": 8.0}, "mean_interband_ε2_from_800_to_2500_nm": 26}, "structure": {"cell": {"a": 5.02, "b": 7.21, "c": 15.359}, "sites": [["Ca", "4g", 0, 0.2621, 0], ["Ca", "8l", 0, 0.2425, 0.3389], ["Au", "2b", 0, 0.5, 0.5], ["Au", "4i", 0, 0, 0.1652], ["Au", "4j", 0.5, 0, 0.3165], ["P", "2c", 0.5, 0.5, 0]], "relaxed_in": "r²SCAN", "starting_structure": "a guess, made by putting other elements into a known structure and scaling its cell"}, "ground_state": {"method": "r²SCAN", "program": "dft", "energy_above_hull_meV_per_atom": 49, "magnetic_order": "none"}, "notes_on_the_results": {"notes": ["The free electrons' plasma energy is 3.77 eV (3.9 along a, 4.4 along b and 2.9 along c). The plasmon is given for light polarised along b, where the crystal conducts best. That polarisation's ε₁ first rises through zero at 1.30 eV, but with an ε₂ of 9.7 that is too damped to count as a plasmon. The lowest zero that is sharp, or has little loss, is the plasmon at 10.82 eV.", "Up to 8 eV, the mean ε₂ of the transitions between bands has local peaks of 5.6 at 4.9 eV and 4.6 at 7.3 eV. For light polarised along b, the ε₂ of the transitions between bands is already over 1 at 0.3 eV, the lowest energy that is looked at, so no onset is given. A clear window, in which it stays under 1 just above the plasmon, is looked for only where the plasmon lies under 5 eV.", "At 633 nm, by axis, ε is −7.4 + 10i along a, −2.2 + 14i along b and −4.2 + 8.9i along c. Depending on the polarisation, it reflects 62% along a, 51% along b and 53% along c, a contrast of 11 points.", "Between 0.5 and 5 eV, a small sphere of it in water absorbs with its most prominent peak at 3.56 eV, where its cross-section for each volume is 69 μm² per μm³ and ε is −2.1 + 4.4i for the polarisation that absorbs most. The sphere's plasmon needs ε₁ near −3.5 and a small ε₂.", "From 5.04 eV to 5.81 eV, ε₁ is negative for one polarisation and positive for another, and that is the widest of several such stretches. But to count as hyperbolic it has to be larger in size than ε₂ in both, and no such range is 0.05 eV wide. Within that stretch it comes nearest at 5.48 eV, where ε is −0.43 + 4.2i along a, 0.34 + 4.1i along b and −0.38 + 4.7i along c."]}, "run_times": {"this_property": ["r²SCAN single point with independent-particle optics (12 atoms, 240 k-points, 120-point k-mesh for the optics, 190 bands, k·p interpolation between the k-points): 3.9 min on 4 vCPUs (Intel Xeon)."]}}